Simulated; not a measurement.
{"formula": "LiAc3Mn2O9", "space_group": "P-3m1", "property": "orbital make-up of the electronic states", "method": {"name": "r²SCAN+U (U = 1.7 eV on Mn), with Löwdin's projections of the states", "program": "our DFT code", "known_error": "In our tests on eleven compounds of Cr to Ni, VASP's U, which acts on other orbitals than our DFT code's, gave the d states 1 to 9 points more of the valence edge, in one made the lowest empty state another band's, and moved the d states' centre up by up to 0.4 eV and the anion's p down by up to 0.6 in the five where those were compared, while another choice of orbitals often changes a share by 10 to 60% of itself."}, "notes": ["Our DFT code projects the states on free atoms' orbitals, made orthogonal by Löwdin's method, and our own script averages over energy, so counts and shares are approximate.", "A shell's centre is the mean energy of the middle 80% of its filled states, over all its element's atoms, and its marks are the means around their 10% and 90% points. Its count includes its share of the bonds, so a formally empty shell has one too.", "What a shell has below the lowest energy that is counted, as in the 2s bands of N, O and F, is left out, so its count can be short.", "Energies are from the valence-band top, and states are counted down to −12 eV. A shell may have gaps between its marks, so its centre is a mean and needn't be a level. Weight in a distant band can pull a mark far out, and the centre too.", "The U lowers the filled states of the shell that it acts on and raises the empty ones, so these figures depend on its size.", "The shares of the highest filled and the lowest empty state are means over any states that are degenerate with them. Those within 0.3 eV can differ, since a flatter band nearby can outweigh that state.", "The rest of the states lies in shells that aren't named, such as most elements' outer s, or in no orbital, as between the atoms. Most metals' empty p shells aren't projected on, so their neighbours' counts and shares take in part of that weight.", "The d shell of Ac is wide enough to take in part of the neighbours' states, so its weight in the filled states can be too high.", "The f shell of Ac is empty in the free atom, so its count is mixed in from other states, and its weight in the filled states depends much on the projection.", "The values leave out spin–orbit coupling.", "The remaining notes are on the crystal's structure and ground state.", "In our tests on oxides, the gap in r²SCAN with a U missed measured ones by 0.5 eV on average, and was about as often too wide as too narrow.", "With spin–orbit coupling a gap in r²SCAN+U is usually too narrow, so it needn't be nearer the real one than the gap without.", "r²SCAN+U can choose the wrong magnetic order, or give one to a crystal that really has none."], "values": {"filled_shells": {"Mn 3d": {"electrons_per_atom": 4.8, "centre_eV": -3.57, "lower_mark_eV": -5.0, "upper_mark_eV": -0.7}, "Ac 6d": {"electrons_per_atom": 1.0, "centre_eV": -2.46, "lower_mark_eV": -4.6, "upper_mark_eV": -0.7}, "Ac 5f": {"electrons_per_atom": 0.4, "centre_eV": -2.06, "lower_mark_eV": -4.6, "upper_mark_eV": -0.5}, "O 2p": {"electrons_per_atom": 4.8, "centre_eV": -2.02, "lower_mark_eV": -4.4, "upper_mark_eV": -0.4}}, "shares_within_0.3_eV_of_the_valence_band_top_percent": {"O 2p": 89, "Mn 3d": 6, "Ac 5f": 2, "Ac 6d": 1, "the rest": 2}, "shares_within_0.3_eV_of_the_conduction_band_bottom_percent": {"Mn 3d": 58, "O 2p": 33, "Ac 6d": 1, "Ac 5f": 1, "the rest": 8}, "shares_of_the_highest_filled_state_percent": {"O 2p": 94, "Ac 5f": 1, "Mn 3d": 1, "the rest": 3}, "shares_of_the_lowest_empty_state_percent": {"Mn 3d": 62, "O 2p": 26, "Ac 6d": 1, "the rest": 10}}, "structure": {"cell": {"a": 5.519, "c": 6.782}, "sites": [["Li", "1a", 0, 0, 0], ["Mn", "2d", "1/3", "2/3", 0.3304], ["Ac", "1b", 0, 0, 0.5], ["Ac", "2d", "1/3", "2/3", 0.8411], ["O", "3f", 0.5, 0, 0.5], ["O", "6i", 0.1745, 0.8255, 0.1771]], "relaxed_in": "r²SCAN+U (U = 1.7 eV on Mn)", "starting_structure": "a calculated one from the Alexandria database"}, "ground_state": {"method": "r²SCAN+U", "program": "our DFT code", "energy_above_hull_meV_per_atom": 0, "magnetic_order": "antiferromagnetic"}, "run_times": {"this_property": ["Our DFT code, r²SCAN+U single point with density of states (15 atoms, 144 k-points, 1,152-point k-mesh for the density of states, spin-polarised): 2.3 min on 16 vCPUs (Intel Xeon)."]}}